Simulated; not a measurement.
{"formula": "LaPdSb2", "space_group": "P4/nmm", "property": "shifts of the vibrations at Γ with pressure", "method": {"name": "harmonic modes at Γ, from force constants by displacements in r²SCAN+rVV10, in cells with 2% less and more volume, with the shape and atoms relaxed", "program": "The DFT code, with our own scripts for the modes and their slopes", "known_error": "In our only test on a metal, Sb, the slope was nearly twice the measured one, while in 14 insulators without moments, half of 62 measured slopes, all under 10 cm⁻¹ per GPa, were met within 0.4."}, "notes": ["A Grüneisen parameter is −d ln ν/d ln V, and a slope is that times the frequency over the bulk modulus, both at zero pressure and 0 K.", "Under 50 cm⁻¹ neither a Grüneisen parameter nor a slope counts as a value, since a small error in the forces can change them much.", "In our tests, two codes' Grüneisen parameters differed by up to 0.15 for lines above 170 cm⁻¹, and mostly by up to 0.4 for those from 90 to 150, and none under 90 was compared. For a line near 90 cm⁻¹ that pressure softens fast, they were −5.9 and −4.4.", "In our tests on 20 non-magnetic metals in r²SCAN, 1.5 times the k-points along each axis changed the highest line's Grüneisen parameter by 3% or less in 18, and by 10 and 14% in the other two.", "The k-points can move a metal's low modes far: in our tests a denser mesh raised one by half in one metal, and made a large imaginary one real in another.", "Wavevectors q are in the reciprocal axes of the conventional cell.", "The values leave out spin–orbit coupling."], "caution": "Some of these results are doubtful; see the notes after them.", "structure": {"origin_choice": 2, "cell": {"a": 4.502, "c": 10.105}, "sites": [["La", "2c", 0.25, 0.25, 0.2492], ["Pd", "2a", 0.75, 0.25, 0], ["Sb", "2b", 0.75, 0.25, 0.5], ["Sb", "2c", 0.25, 0.25, 0.8557]], "relaxed_in": "r²SCAN+rVV10", "starting_structure": "a calculated one from the Materials Project"}, "values": {"highest_mode_slope_cm-1_per_GPa": 2.7, "highest_mode_gruneisen_parameter": 1.13, "least_gruneisen_parameter_of_modes_from_50_cm-1": 0.6, "modes": [{"frequency_cm-1": 28, "symmetry": "Eg", "allowed_in": "Raman", "gruneisen_parameter": null, "slope_cm-1_per_GPa": null, "kinetic_energy_and_motion": "Pd 49%, Sb 43%"}, {"frequency_cm-1": 58, "symmetry": "Eu", "allowed_in": "infrared", "gruneisen_parameter": 2.2, "slope_cm-1_per_GPa": 1.8, "kinetic_energy_and_motion": "Sb 83%, Pd 15%"}, {"frequency_cm-1": 68, "symmetry": "Eg", "allowed_in": "Raman", "gruneisen_parameter": 3.8, "slope_cm-1_per_GPa": 3.6, "kinetic_energy_and_motion": "Sb 62%, La 27%"}, {"frequency_cm-1": 83, "symmetry": "A2u", "allowed_in": "infrared", "gruneisen_parameter": 1.4, "slope_cm-1_per_GPa": 1.6, "kinetic_energy_and_motion": "Sb 67%, Pd 20%"}, {"frequency_cm-1": 97, "symmetry": "Eg", "allowed_in": "Raman", "gruneisen_parameter": 2.8, "slope_cm-1_per_GPa": 3.9, "kinetic_energy_and_motion": "La 60%, Sb 36%"}, {"frequency_cm-1": 105, "symmetry": "Eu", "allowed_in": "infrared", "gruneisen_parameter": 2.1, "slope_cm-1_per_GPa": 3.1, "kinetic_energy_and_motion": "La 62%, Pd 34%"}, {"frequency_cm-1": 108, "symmetry": "B1g", "allowed_in": "Raman", "gruneisen_parameter": 1.5, "slope_cm-1_per_GPa": 2.2, "kinetic_energy_and_motion": "Pd 96%; stretches Pd–Sb"}, {"frequency_cm-1": 108, "symmetry": "A1g", "allowed_in": "Raman", "gruneisen_parameter": 1.9, "slope_cm-1_per_GPa": 2.9, "kinetic_energy_and_motion": "La 93%"}, {"frequency_cm-1": 111, "symmetry": "B1g", "allowed_in": "Raman", "gruneisen_parameter": 1.2, "slope_cm-1_per_GPa": 1.9, "kinetic_energy_and_motion": "Sb 96%"}, {"frequency_cm-1": 126, "symmetry": "A1g", "allowed_in": "Raman", "gruneisen_parameter": 0.6, "slope_cm-1_per_GPa": 1.1, "kinetic_energy_and_motion": "Sb 93%; stretches Pd–Sb"}, {"frequency_cm-1": 137, "symmetry": "A2u", "allowed_in": "infrared", "gruneisen_parameter": 2.0, "slope_cm-1_per_GPa": 3.8, "kinetic_energy_and_motion": "Sb 48%, La 45%"}, {"frequency_cm-1": 145, "symmetry": "A2u", "allowed_in": "infrared", "gruneisen_parameter": 1.5, "slope_cm-1_per_GPa": 3.1, "kinetic_energy_and_motion": "Pd 51%, Sb 35%; stretches Pd–Sb"}, {"frequency_cm-1": 168, "symmetry": "Eu", "allowed_in": "infrared", "gruneisen_parameter": 1.1, "slope_cm-1_per_GPa": 2.5, "kinetic_energy_and_motion": "Sb 62%, Pd 29%; stretches Pd–Sb"}, {"frequency_cm-1": 172, "symmetry": "Eg", "allowed_in": "Raman", "gruneisen_parameter": 1.13, "slope_cm-1_per_GPa": 2.7, "kinetic_energy_and_motion": "Sb 60%, Pd 36%; stretches Pd–Sb"}], "bulk_modulus_GPa": 71, "percent_change_of_axes_for_1_percent_of_volume": {"a": 0.3, "c": 0.41}}, "ground_state": {"method": "r²SCAN+rVV10", "program": "dft", "energy_above_hull_meV_per_atom": 10, "magnetic_order": "none"}, "notes_on_the_results": {"notes": ["If it's really a metal, free electrons largely hide the infrared lines.", "Its harmonic spectrum, by frozen waves, leaves it unsettled whether any mode is imaginary. The lowest came out at 2i cm⁻¹ at q = (1/4, 1/4, 0)."]}, "run_times": {"this_property": ["r²SCAN+rVV10 relaxation in a fixed cell, 5 runs (8 atoms, 432 k-points): from 8 s (1 step) to 15 s (3 steps) on 16 vCPUs (AMD EPYC), summing to 60 s.", "r²SCAN+rVV10 finite-difference Γ-point phonons with their ground state, 3 runs (8 atoms, 432 k-points): 2.3 to 4.0 min each on 16 vCPUs (AMD EPYC), summing to 9.6 min.", "Together these used 2.8 vCPU-hours."]}}